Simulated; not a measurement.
{"formula": "Na4CuMo3O12", "space_group": "P-1", "property": "magnetic ground state among collinear orders", "method": {"name": "r²SCAN+U (U = 3 eV on Cu and 2.7 eV on Mo)", "program": "dft", "known_error": "It can choose the wrong order, or give one to a crystal that really has none, and on three antiferromagnets of divalent Cu in our tests, r²SCAN with a U made the strongest coupling 1.3 to 1.9 times the measured one. Its competing phases and elements may have used any of our builds. Put on one zero, their energies agreed within 0.13 meV per atom in nine of ten, but about one magnetic run in fifty ended in another state."}, "notes": ["The moments are spins alone, and a site's is that within a sphere whose radius is about 0.4 of its atom's shortest bond.", "A label such as Cu1 counts that element's sites, in the structure's order.", "In our tests on ten oxides and oxychlorides of divalent Cu, the gap in r²SCAN with a U missed measured ones by 0.4 eV on average, and was from 1.0 too narrow to 0.4 too wide."], "caution": "Some of these results are doubtful; see the notes after them.", "values": {"magnetic_order": "antiferromagnetic", "kind_of_order_is_decided_in_this_method": true, "net_moment_μB_per_formula_unit": 0.0, "site_moments_μB": {"Cu1": [0.72, -0.72], "Cu2": [0.73, -0.73], "O1": [0.04, -0.04], "O6": [0.04, -0.04], "O7": [0.05, -0.05], "O12": [0.05, -0.05], "O14": [0.04, -0.04], "O16": [0.05, -0.05], "O22": [0.04, -0.04], "O24": [0.04, -0.04]}, "list_of_orders": [{"order": "the ground state's order (spins opposed in all of the Cu2–Cu2 pairs at 3.39 Å, none of the Cu1–Cu2 pairs at 5.68 Å, all at 5.91 Å and all of the Cu1–Cu1 pairs at 8.63 Å)", "energy_meV_per_magnetic_atom": -6.2}, {"order": "spins opposed in all of the Cu2–Cu2 pairs at 3.39 Å, none of the Cu1–Cu2 pairs at 5.68 Å, all at 5.91 Å and none of the Cu1–Cu1 pairs at 8.63 Å", "energy_meV_per_magnetic_atom": -6.2}, {"order": "spins opposed in all of the Cu2–Cu2 pairs at 3.39 Å, none of the Cu1–Cu2 pairs at 5.68 Å, none at 5.91 Å and all of the Cu1–Cu1 pairs at 8.63 Å", "energy_meV_per_magnetic_atom": -6.2}, {"order": "parallel spins", "energy_meV_per_magnetic_atom": 0}]}, "structure": {"cell": {"a": 9.321, "b": 10.224, "c": 12.946, "alpha": 105.21, "beta": 93.14, "gamma": 106.28}, "sites": [["Na", "1a", 0, 0, 0], ["Na", "1g", 0, 0.5, 0.5], ["Na", "2i", -0.0057, 0.2462, 0.2589], ["Na", "2i", 0.1248, 0.9115, 0.4675], ["Na", "2i", 0.2219, 0.0088, 0.2367], ["Na", "2i", 0.2281, 0.516, 0.739], ["Na", "2i", 0.4411, 0.9995, 0.8754], ["Na", "2i", 0.4806, 0.6383, 0.1072], ["Na", "2i", 0.518, 0.1127, 0.6411], ["Cu", "2i", 0.1414, 0.4237, 0.9641], ["Cu", "2i", 0.4651, 0.5147, 0.3744], ["Mo", "2i", 0.1664, 0.1427, 0.7549], ["Mo", "2i", 0.1671, 0.6245, 0.2433], ["Mo", "2i", 0.1923, 0.7524, 0.9853], ["Mo", "2i", 0.23, 0.2852, 0.4756], ["Mo", "2i", 0.3814, 0.278, 0.1178], ["Mo", "2i", 0.3897, 0.7709, 0.5974], ["O", "2i", -0.0009, 0.7337, 0.0033], ["O", "2i", 0.0381, 0.2694, 0.4776], ["O", "2i", 0.0456, 0.0174, 0.807], ["O", "2i", 0.0415, 0.5072, 0.2996], ["O", "2i", 0.1114, 0.0928, 0.6154], ["O", "2i", 0.121, 0.5635, 0.0978], ["O", "2i", 0.1584, 0.3191, 0.8184], ["O", "2i", 0.1617, 0.7986, 0.2951], ["O", "2i", 0.204, 0.1808, 0.1405], ["O", "2i", 0.2136, 0.8484, 0.8908], ["O", "2i", 0.2189, 0.6762, 0.6311], ["O", "2i", 0.2457, 0.5943, 0.9263], ["O", "2i", 0.2466, 0.1158, 0.4193], ["O", "2i", 0.2706, 0.3886, 0.3823], ["O", "2i", 0.3096, 0.8555, 0.1064], ["O", "2i", 0.3251, 0.3732, 0.6125], ["O", "2i", 0.3556, 0.1415, 0.78], ["O", "2i", 0.3557, 0.8773, 0.5171], ["O", "2i", 0.3571, 0.6309, 0.2745], ["O", "2i", 0.3608, 0.39, 0.0365], ["O", "2i", 0.4675, 0.1572, 0.0468], ["O", "2i", 0.4751, 0.6455, 0.5202], ["O", "2i", 0.4919, 0.1079, 0.2868], ["O", "2i", 0.4987, 0.3863, 0.2427]], "relaxed_in": "r²SCAN+U (U = 3 eV on Cu and 2.7 eV on Mo)", "starting_structure": "a measured one from the Crystallography Open Database"}, "ground_state": {"method": "r²SCAN+U", "program": "dft", "energy_above_hull_meV_per_atom": 13}, "notes_on_the_results": {"notes": ["By their coarse meshes of k-points, the list's energies can be several meV off.", "Spins are opposed in all of the Cu2–Cu2 pairs at 3.39 Å and in all of the Cu1–Cu1 pairs at 3.47 Å. The spins form alternating (012) layers, 1.8 to 2.8 Å apart.", "This is the lowest state found from 33 collinear starts. The list's distances and energies, per Cu, are from rougher runs with fewer k-points, on the structure relaxed from parallel spins. With the full k-points, and relaxed only where that promised a gain, this state lies 6.3 meV per Cu below parallel spins. Relaxing this order promised next to no gain, so its structure is the one to which the parallel start relaxed. The list leaves out further states, from −6.2 up.", "The electrons with a U may settle in several states, and this is the lowest that a search found in this cell."]}}